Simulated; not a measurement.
{"property": "adsorption energy", "adsorbate": "Cl2", "adsorbate_name": "chlorine", "adsorbate_formula": "Cl2", "surface": "bare Cu₂O(111)", "series": ["Adsorption of chlorinating gases on bare Cu₂O(111), changing the gas", "Adsorption of Cl2 on bare oxides, changing the oxide"], "definition": "The energy of the slab with one adsorbate, less those of the relaxed clean slab and the free adsorbate, so that a negative one means binding. It has no zero-point, thermal or spin–orbit term.", "method": "Plane-wave PAW DFT, with a dipole correction and Gaussian smearing of 0.01 eV, extrapolated to none. r²SCAN+rVV10 relaxed the slabs at a cutoff of 570 eV with the Γ point. rev-vdW-DF2, RPBE-D3 and HSE06-D3 are self-consistent single points on those structures, at 510 eV. D3 is the dftd3 library's, with zero damping for RPBE and Becke–Johnson damping for HSE06. The free adsorbate is in a box, at Γ. The DFT code's cutoffs are the middle of a smooth edge, and its single points have its search for lower electronic states. The slab's runs have no spin, and that with the adsorbate was tested for a magnetic state. This state may have a partly filled band, so it and the clean slab also had single points with a Γ-centred 3×3 mesh. Those raise its energy in r²SCAN+rVV10 by 0.11 eV (2% of the first value), and give the values here. The structures were relaxed on the first mesh, from which the levels, moments and other properties come too. The lowest few structures were ranked again on the denser mesh, which gives the other relaxed structures' energies.", "slab": "The slab was cut from the bulk crystal, with 4 trilayers, of which the lowest 2 are held. Its back is bare and relaxed. Its cell has 32 O and 64 Cu, and one adsorbate on one side, which is 0.81 per nm².", "search": "The learned potential PET-MAD with D3 proposed poses from 80 starts and 24 further moves, and a second search proposed other sites for a product. DFT took a few steps in 14 trials, and went on to relax 10. The search was for the whole molecule, and didn't look for its reactions, whose products may lie much lower. Starts were put in contact, so a barrier may lie between the gas and a structure here.", "known_errors": "Against 25 measured energies of small molecules on bare MgO, TiO₂ and ZnO, r²SCAN+rVV10 passed our check. It missed them by 0.12 eV on average (20% of their mean), always binding too strongly, and changes between like cases by 0.08 eV (23%). The other methods' errors in the energies were 9% in rev-vdW-DF2, 17% in RPBE-D3, 24% in HSE06-D3 and 19% in ωB97M-V. None of those adsorbates split or took the slab's atoms, so this case counts as unchecked. In 76 adsorptions of molecules on silicon and, less often, its oxide and nitride, mostly weak ones, the mean differences from our values corrected to CCSD(T) were 8% (0.05 eV) for r²SCAN+rVV10, 10% for rev-vdW-DF2, 12% for ωB97M-V, 15% for RPBE-D3 and 17% for HSE06-D3. In 70 random cases, two searches that were at least as thorough as this one differed by over 0.05 eV in five (by up to 1.2 eV, or about 50%), and in a sixth only one of them found a minimum with the molecule whole. So a lower structure is missed in a few per cent or more. In 25 cases, 1.3 to 2 times the area moved the energy by 0.02 eV on average (1%), and 0.19 at most. In 27 cases on nine crystalline faces, a slab half as thick again moved it by 0.01 eV on average (1%) and 0.08 at most, but on rutile TiO₂(110) the thickness moved it by up to 0.3 eV (12%).", "notes": ["This is the stoichiometric face, whose singly bonded Cu have sunk sideways, 1.6 Å from their sites, and move easily. A face without them may be more stable, and wasn't tried.", "The energies here count from a higher, metastable form."], "doubts": ["Some of these results are doubtful; see the notes after them."], "outcome": "No start stayed whole when DFT relaxed it, even one that began with no bond to the surface, so there is no value for the whole adsorbate. The rest is for the lowest product of those starts or of the same at other sites, which needn't be the lowest that there is.", "energy_of_that_product_eV": {"r²SCAN+rVV10": -4.51, "rev-vdW-DF2": -3.94, "RPBE-D3": -3.77, "HSE06-D3": null}, "why_null": {"HSE06-D3": "It was run only on the first mesh, which is too coarse for this state."}, "agreement": "The 3 functionals agree on the sign. They span 0.74 eV, or 16% of r²SCAN+rVV10's value.", "energy_from_the_free_adsorbate_on_the_first_mesh_which_is_too_coarse_eV": {"r²SCAN+rVV10": -4.62, "rev-vdW-DF2": -4.05, "RPBE-D3": -3.88, "HSE06-D3": -3.6}, "in_r²SCAN+rVV10": {"geometry": {"about": "A bond here is a distance within 0.4 Å of the sum of two covalent radii, or 0.3 Å with H.", "binding": "It is split into 2 × Cl (bonded to the surface's Cu). Within the adsorbate 1 Cl–Cl bond opened. Within the slab 1 Cu–O bond formed.", "bonds_to_the_surface": {"adsorbate Cl to surface Cu (which had bonds to 1 O)": {"ang": [2.11, 2.15], "bond_index_ICOBI": [0.43, 0.38]}, "adsorbate Cl to surface Cu (which had bonds to 2 O)": {"ang": [2.23, 2.38], "bond_index_ICOBI": [0.33, 0.2]}}, "height_of_its_lowest_Cl_over_the_outermost_O_ang": 1.44, "largest_move_in_the_slab_but_for_H_ang": {"Cu": 2.75}, "shortest_distance_to_its_periodic_images_ang": 6.59}, "rVV10's_term_within_the_whole_eV": -0.21, "bader_charges_e": {"net_on_the_adsorbate's_atoms": -1.06, "at_its_closest_bonds_before_and_after": {"surface Cu (which had bonds to 1 O)": [0.32, 0.55], "adsorbate Cl": [0.0, -0.54], "surface Cu (which had bonds to 2 O)": [0.63, 0.72]}}, "dipole_of_the_free_adsorbate_debye": 0.0, "shift_of_the_vacuum_level_on_adsorption_eV": 0.41, "other_relaxed_structures": [{"binding": "It is split into 2 × Cl (bonded to the surface's Cu). Within the adsorbate 1 Cl–Cl bond opened.", "moment_muB": 2.0, "energy_from_the_same_zero_eV": -4.32}], "structure": {"about": "In Å, from the slab's nearest atom, with z along the outward normal.", "cell_ang": [[11.965, 0.0, 0.0], [-5.982, 10.362, 0.0], [0.0, 0.0, 26.0]], "adsorbate": ["Cl -0.14 -0.73 1.97", "Cl -5.57 0.07 2.10"], "nearest_atoms_of_the_slab": ["Cu 0.00 0.00 0.00", "Cu -5.95 0.55 0.04", "Cu -5.01 -1.66 0.82", "Cu -1.17 -2.29 0.49", "Cu 1.74 -2.10 -0.19", "O -3.03 -1.94 0.79", "Cu -2.84 -0.25 0.03", "O 0.28 -3.20 -0.35", "Cu -4.24 2.63 0.09", "Cu -7.28 -2.07 -0.16", "O 3.20 -1.14 0.23", "O -5.60 3.68 0.62"]}}, "orbital_levels_from_the_vacuum_eV": {"about": "A thin slab's edges differ from a thick crystal's, and may be those of either face. An empty level within 1.2 eV of the vacuum is left out.", "r²SCAN+rVV10": {"clean_slab_over_the_whole_zone": {"highest_filled": -5.16, "lowest_empty": -4.29}, "free_adsorbate": {"highest_filled": -7.58, "lowest_empty": -4.12}, "with_the_adsorbate_on_the_mesh": {"highest_filled": -5.56, "lowest_empty": -5.42, "shares_of_those_on_the_adsorbate": [0.01, 0.04]}}, "HSE06": {"clean_slab_over_the_whole_zone": {"highest_filled": -5.8, "lowest_empty": -3.76}, "free_adsorbate": {"highest_filled": -8.32, "lowest_empty": -3.57}, "with_the_adsorbate_on_the_mesh": {"highest_filled": -6.19, "lowest_empty": -5.83, "shares_of_those_on_the_adsorbate": [0.01, 0.05]}}}, "notes_on_the_results": {"doubts": ["In HSE06, the DFT code gave the warning gap_may_close for the slab with the adsorbate.", "With the adsorbate the slab has little or no gap in r²SCAN+rVV10, so the energy may depend more than usual on the cell, the mesh and the functional.", "An atom of the slab more than 5 Å from the adsorbate moved by 0.7 Å, so the value may depend on the size of the cell."]}, "runs_below": "They are those on the slab with its adsorbate, and any that ran out of memory. The references' had like inputs, and are left out with their warnings. The first steps were stopped after six on purpose, which the DFT code can call a failure.", "run_times": ["search for poses with the learned potential PET-MAD-S 1.6.0 and D3 (98 atoms): 734 s on 16 vCPUs (Intel Xeon).", "r²SCAN+rVV10 first steps from several poses in the DFT code, 4 runs (98 atoms): 223 to 936 s each on 8 vCPUs (AMD EPYC, Intel Xeon).", "r²SCAN+rVV10 relaxation, 11 runs (98 atoms): 130 to 1,125 s each on 8 vCPUs (AMD EPYC, Intel Xeon).", "relaxations with a learned potential, and not DFT (98 atoms): 28 s on one shared H100.", "r²SCAN+rVV10 single point, 3 runs (98 atoms): 257 to 1,569 s each on 8 vCPUs (Intel Xeon).", "rev-vdW-DF2 and RPBE single points (98 atoms): 120 s on 8 vCPUs (Intel Xeon).", "HSE06 single point (98 atoms): 1,020 s on 8 vCPUs (AMD EPYC).", "r²SCAN+rVV10 single point (98 atoms): 250 s on 16 vCPUs (AMD EPYC).", "rev-vdW-DF2 single point (98 atoms): 82 s on 16 vCPUs (AMD EPYC).", "RPBE single point (98 atoms): 58 s on 16 vCPUs (AMD EPYC).", "r²SCAN+rVV10 single point (98 atoms): 433 s on 32 vCPUs (Intel Xeon)."]}